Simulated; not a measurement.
{"formula": "Sr3Zn3Bi", "space_group": "P6_3/m", "property": "plasma frequency and Fermi velocity", "method": {"name": "r²SCAN", "program": "The DFT code and BoltzTraP2 26.3.1", "known_error": "In our tests on 28 metals, its plasma frequencies missed the measured ones by 13% in the median and were mostly too high, most of all in the magnets Fe and FeSn, at 1.7 and 2.6 times the measured."}, "notes": ["BoltzTraP2 interpolated the bands from 435 irreducible k-points. The sums over the Fermi surface are at 300 K, without spin–orbit coupling. The plasma frequency is Drude's, unscreened. All electrons are taken to have one mean free path λ, which isn't calculated. Correlations that make electrons heavier are left out."], "caution": "Some of these results are doubtful; see the notes after them.", "structure": {"cell": {"a": 10.463, "c": 4.561}, "sites": [["Sr", "6h", 0.4094, 0.1076, 0.25], ["Zn", "6h", 0.0341, 0.8752, 0.25], ["Bi", "2c", "1/3", "2/3", 0.25]], "relaxed_in": "r²SCAN", "starting_structure": "a calculated one from the Alexandria database"}, "values": {"plasma_frequency_eV": 3.05, "rms_fermi_velocity_1e5_m_per_s": 5.39, "resistivity_times_mean_free_path_1e-16_ohm_m2": 30.4, "lowest_plasma_frequency_eV": 0.68, "highest_plasma_frequency_eV": 5.2, "resistivity_times_mean_free_path_along_best_axis_1e-16_ohm_m2": 10.5, "resistivity_times_mean_free_path_along_worst_axis_1e-16_ohm_m2": 553}, "ground_state": {"method": "r²SCAN", "program": "dft", "energy_above_hull_meV_per_atom": 79, "magnetic_order": "none"}, "notes_on_the_results": {"notes": ["The plasma frequency is 0.68 eV in the ab plane and 5.20 along c, with a root mean square of 3.05. On their own k-mesh, these sums have 0.38 states per eV and atom at the Fermi level.", "The resistivity times λ is 553 × 10⁻¹⁶ Ω m² in the ab plane and 10.5 along c, with a harmonic mean of 30.4.", "Its free electrons move almost only along one direction. Such a metal often opens a gap by a Peierls distortion, which needs a larger cell or less symmetry than the relaxation allows."]}, "run_times": {"this_property": ["r²SCAN single point with band energies, 7 runs (14 atoms, 144 k-points): from 17 s (bands at 30 k-points) to 38 s (bands at 435 k-points) on 16 vCPUs, summing to 3.1 min.", "BoltzTraP2, band interpolation and Boltzmann transport, 4 runs (14 atoms, 6 bands): from 2 s (154 irreducible k-points) to 4 s (435 irreducible k-points) on 4 vCPUs (AMD EPYC), summing to 12 s.", "Together these used 51 vCPU-minutes."]}}